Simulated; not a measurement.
{"material": "amorphous Zr₆₀Ta₂₃Ge₁₇ oxide", "family": "optical oxide films and glasses", "design": {"base": "Zr", "second": "Ta", "second_percent": 23, "third": "Ge", "third_percent": 17, "fourth": null, "fourth_percent": 0}, "nominal_atomic_percent": {"Ge": 5.46, "O": 67.9, "Ta": 7.38, "Zr": 19.26}, "method": "One cell of this glass, which learned potentials quenched from the melt and DFT then relaxed. One cell's values scatter about the glass's. Springs kept the hot anions from pairing. So fast a quench leaves more disorder than a real glass has, and the composition may really crystallise or unmix. VASP then calculated the cells in r²SCAN+rVV10 at one k-point, without spin. A learned potential proposes how the ions follow a strain or a field, and directions in which it slides are pinned. That can leave one cell's modulus a fifth too high. The moduli are Voigt's averages, an upper bound. Neighbours are counted within 1.32 times the cation's usual distance to its three nearest anions, and their means are over the cations. The mean bond length averages each kind of bond's median. The formation energy is from the elements' crystals and molecules, with no correction. The electrons' responses are plain r²SCAN's. The spectrum is of independent electrons on a finer mesh, with the empty bands raised by HSE06's shift. Tauc's line is fitted where α is 30,000 to 200,000 per cm, and no gap is given where it ends well below the cells' lowest transitions. The index is at 633 nm, from ε∞ in a finite field, with that spectrum's dispersion.", "check_against_measurements": {"summary": "Against measurements on dense films and bulk glasses of oxides and oxynitrides, this method's mean error, and its root-mean-square error in a change, were: density 1% low and 5% (45 cases); Young's modulus 18% low and 21% (29 cases); index 1% high and 3% (34 cases); dielectric constant κ 3% low and 37% (76 cases); Tauc gap 13% low and 23% (31 cases, and 1 with no value). Over amorphous materials of all sorts, they were 1% high and 2% for 50 bond lengths, and 1% high and 13% for 53 coordination numbers. No formation energy or thermal conductivity was compared.", "properties": {"density": {"bar": "met", "least_change_taken_as_resolved": "12%"}, "Young's modulus": {"bar": "missed, with an error in a change of 21% (23% among films), against a bar of 11% and 64% for predicting no change", "least_change_taken_as_resolved": "26%"}, "refractive index": {"bar": "missed, with an error in a change of 4.1% among films, against a bar of 3.5% and 19% for predicting no change", "least_change_taken_as_resolved": "7%"}, "dielectric constant κ": {"bar": "missed, with an error in a change of 37% (45% among films), against a bar of 15% and 90% for predicting no change", "least_change_taken_as_resolved": "57%"}, "Tauc gap": {"bar": "missed, with an error in a change of 23%, against a bar of 9% and 39% for predicting no change", "least_change_taken_as_resolved": "26%"}, "mean bond length": {"bar": "missed, with an error in a change of 2.7% among films, against a bar of 2% and 22% for predicting no change", "least_change_taken_as_resolved": "4%"}, "mean coordination number": {"bar": "missed, with an error in a change of 13% (15% among films), against a bar of 10% and 69% for predicting no change", "least_change_taken_as_resolved": "17%"}}}, "known_limit": "In the comparison with measurements, five of nine films with much La or Zr had a calculated κ of 1.6 to 1.8 times the measured one, though two of LaLuO₃ had a third too little. So a rise in κ that comes from adding either may not be real.", "atoms_in_the_cell": {"Ge": 5, "O": 68, "Ta": 8, "Zr": 19}, "density_g_per_cm3": 5.976, "youngs_modulus_gpa": 122.131, "mean_coordination": 6.031, "mean_bond_length_angstrom": 2.062, "formation_energy_ev_per_atom": -3.179, "static_dielectric_constant": 18.702, "refractive_index": 2.105, "tauc_gap_ev": 4.901, "bulk_modulus_gpa": 104.755, "shear_modulus_gpa": 46.769, "electronic_dielectric_constant": 4.274, "hse06_gap_between_levels_at_gamma_ev": 4.688, "failures": [], "structure_from_the_learned_potential": {"cubic_cell_side_angstrom": 10.893, "positions_angstrom": {"Ge": [[5.091, 4.015, 1.419], [6.859, 5.572, 8.118], [9.485, 3.499, 3.192], [4.155, 6.787, 2.466], [2.146, 7.94, 10.271]], "O": [[9.558, 4.626, 1.836], [1.146, 7.702, 0.803], [5.223, 5.037, 8.692], [0.101, 2.232, 1.139], [8.365, 10.165, 4.917], [3.562, 7.086, 9.921], [4.716, 9.692, 9.922], [1.134, 10.677, 2.024], [2.802, 5.123, 7.822], [6.746, 4.396, 0.899], [0.386, 10.032, 7.904], [5.142, 2.858, 2.68], [9.732, 0.888, 7.275], [2.544, 6.539, 3.154], [4.158, 6.405, 5.781], [7.952, 6.378, 9.331], [2.536, 0.247, 6.151], [1.116, 2.237, 7.079], [5.534, 6.548, 3.587], [9.715, 8.551, 10.266], [7.332, 5.554, 6.375], [2.17, 8.342, 5.141], [3.049, 10.127, 3.703], [4.798, 10.792, 1.317], [1.736, 3.777, 9.548], [0.093, 5.995, 4.1], [7.441, 1.913, 6.036], [0.261, 3.123, 3.595], [7.104, 9.795, 10.312], [5.152, 10.599, 7.189], [8.79, 3.063, 10.758], [10.813, 9.172, 5.409], [7.492, 3.913, 8.513], [10.424, 2.688, 8.869], [6.996, 1.368, 0.66], [6.528, 7.318, 0.589], [9.655, 7.827, 7.411], [9.273, 10.25, 1.718], [5.049, 0.46, 4.665], [8.584, 4.507, 4.275], [7.429, 1.343, 8.812], [10.444, 0.341, 10.324], [4.124, 5.413, 1.411], [4.23, 8.256, 1.576], [2.738, 2.059, 3.936], [10.521, 5.252, 8.898], [9.944, 6.09, 0.105], [5.71, 8.799, 5.297], [5.985, 7.183, 7.498], [9.842, 4.166, 6.587], [8.722, 2.002, 2.804], [2.18, 1.225, 9.282], [4.999, 1.298, 9.467], [6.847, 9.348, 2.381], [3.123, 8.507, 7.419], [0.752, 6.307, 6.52], [10.873, 8.578, 2.828], [8.844, 7.145, 2.219], [1.994, 4.064, 5.58], [4.664, 3.294, 10.752], [7.517, 10.017, 7.473], [2.016, 9.698, 10.455], [8.014, 7.398, 4.8], [3.904, 2.644, 7.102], [0.979, 7.516, 8.976], [1.145, 4.875, 1.143], [0.531, 0.581, 4.189], [2.802, 1.565, 1.435]], "Ta": [[5.877, 9.078, 0.764], [1.187, 1.701, 2.638], [0.386, 0.943, 8.713], [2.581, 2.138, 5.91], [1.156, 9.721, 3.887], [6.144, 6.988, 5.375], [6.187, 10.697, 8.868], [9.83, 7.062, 9.184]], "Zr": [[2.183, 5.966, 5.048], [9.39, 9.882, 6.737], [3.478, 0.321, 10.62], [8.655, 2.646, 7.406], [8.004, 6.001, 0.799], [6.691, 0.143, 5.738], [3.822, 9.697, 5.692], [0.83, 4.294, 7.604], [1.107, 8.331, 7.0], [0.024, 9.544, 0.722], [3.615, 3.524, 8.951], [9.412, 5.832, 5.429], [0.177, 6.286, 2.059], [4.303, 1.043, 2.874], [8.591, 8.913, 3.198], [4.046, 6.711, 7.98], [6.754, 2.736, 10.21], [10.758, 4.01, 10.753], [8.937, 1.296, 0.958]]}}, "structure_relaxed_by_dft": {"cubic_cell_side_angstrom": 10.878, "positions_angstrom": {"Ge": [[5.06, 4.014, 1.415], [6.842, 5.559, 8.122], [9.459, 3.505, 3.2], [4.139, 6.799, 2.44], [2.163, 7.943, 10.274]], "O": [[9.53, 4.629, 1.837], [1.155, 7.715, 0.82], [5.216, 4.981, 8.698], [0.09, 2.234, 1.134], [8.36, 10.14, 4.915], [3.568, 7.069, 9.905], [4.722, 9.69, 9.895], [1.123, 10.669, 2.036], [2.809, 5.06, 7.832], [6.708, 4.392, 0.864], [0.393, 10.007, 7.916], [5.127, 2.875, 2.696], [9.729, 0.87, 7.276], [2.526, 6.546, 3.134], [4.148, 6.381, 5.775], [7.94, 6.375, 9.334], [2.508, 0.225, 6.128], [1.107, 2.226, 7.068], [5.516, 6.553, 3.567], [9.695, 8.548, 10.259], [7.315, 5.551, 6.369], [2.174, 8.315, 5.128], [3.057, 10.103, 3.69], [4.811, 10.793, 1.303], [1.705, 3.775, 9.553], [0.089, 5.995, 4.108], [7.437, 1.904, 6.011], [0.259, 3.137, 3.596], [7.118, 9.793, 10.306], [5.144, 10.594, 7.18], [8.771, 3.073, 10.732], [10.821, 9.173, 5.416], [7.504, 3.91, 8.493], [10.399, 2.679, 8.849], [6.969, 1.387, 0.658], [6.514, 7.308, 0.606], [9.644, 7.794, 7.38], [9.255, 10.246, 1.711], [5.035, 0.462, 4.664], [8.553, 4.513, 4.281], [7.443, 1.34, 8.799], [10.442, 0.35, 10.307], [4.105, 5.422, 1.385], [4.196, 8.269, 1.54], [2.738, 2.062, 3.915], [10.483, 5.244, 8.872], [9.946, 6.091, 0.104], [5.713, 8.784, 5.308], [5.967, 7.162, 7.507], [9.843, 4.148, 6.56], [8.71, 1.996, 2.8], [2.215, 1.274, 9.253], [5.001, 1.319, 9.425], [6.829, 9.34, 2.388], [3.129, 8.468, 7.41], [0.783, 6.297, 6.532], [10.853, 8.577, 2.838], [8.832, 7.142, 2.209], [1.998, 4.051, 5.575], [4.611, 3.247, 10.761], [7.507, 9.988, 7.466], [2.023, 9.709, 10.441], [8.006, 7.389, 4.792], [3.908, 2.609, 7.064], [0.982, 7.504, 8.979], [1.142, 4.864, 1.165], [0.544, 0.609, 4.197], [2.799, 1.548, 1.433]], "Ta": [[5.872, 9.074, 0.754], [1.179, 1.71, 2.633], [0.397, 0.948, 8.686], [2.57, 2.134, 5.885], [1.161, 9.715, 3.89], [6.134, 6.964, 5.367], [6.2, 10.688, 8.85], [9.822, 7.054, 9.177]], "Zr": [[2.178, 5.964, 5.024], [9.38, 9.85, 6.73], [3.484, 0.336, 10.598], [8.651, 2.642, 7.38], [7.994, 5.982, 0.793], [6.681, 0.135, 5.722], [3.821, 9.679, 5.696], [0.828, 4.286, 7.599], [1.123, 8.319, 6.997], [0.023, 9.543, 0.716], [3.579, 3.433, 8.952], [9.396, 5.835, 5.437], [0.182, 6.287, 2.062], [4.31, 1.045, 2.873], [8.58, 8.9, 3.187], [4.034, 6.656, 7.977], [6.731, 2.749, 10.181], [10.743, 4.003, 10.738], [8.916, 1.301, 0.948]]}}, "run_times": ["melt and quench on the learned potential PET-MAD-S 1.6 (with VASP's single points, to correct its pressure), 6 runs (96 to 100 atoms): 4,775 to 8,929 s each on 4 vCPUs (AMD EPYC).", "r²SCAN+rVV10 relaxation in VASP, 6 runs (96 to 100 atoms): 507 to 1,644 s each on 16 vCPUs (AMD EPYC, Intel Xeon).", "r²SCAN response to a field in VASP, 4 runs (96 to 100 atoms): 1,630 to 2,508 s each on 16 vCPUs (AMD EPYC).", "r²SCAN+rVV10 force constants in VASP, 4 runs (96 to 100 atoms): 799 to 892 s each on 16 vCPUs (AMD EPYC).", "r²SCAN+rVV10 elastic constants in VASP, 5 runs (96 to 100 atoms): 1,342 to 2,136 s each on 16 vCPUs (AMD EPYC, Intel Xeon).", "HSE06 levels in VASP, 4 runs (96 to 100 atoms): 209 to 382 s each on 16 vCPUs (AMD EPYC).", "r²SCAN optical spectrum in VASP, 4 runs (96 to 100 atoms): 562 to 1,004 s each on 16 vCPUs (AMD EPYC, Intel Xeon).", "r²SCAN+rVV10 elastic constants in VASP, with no result: 2,129 s on 16 vCPUs (AMD EPYC)."]}